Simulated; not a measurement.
{"formula": "Au5Bi4", "space_group": "I4/mmm", "property": "Bader charges", "method": {"name": "r²SCAN, with Bader's analysis of the density", "program": "our DFT code", "known_error": "In our tests on over 100 crystals, our DFT code's and VASP's mean charges of an element differed by 0.01 e in the median, and by about 0.3 e at most, in perchlorates, where our DFT code's match a calculation with all the electrons."}, "notes": ["A Bader charge is not an oxidation state: in a salt it's usually smaller, and in an alloy it also counts how the atoms share the space.", "Our own script averages the atoms' charges, and gives any maximum of the density on a bond between two like atoms of a non-metal or metalloid to those atoms.", "Electrons between the atoms, as in an electride, count as an atom's unless the density has a maximum there.", "The values leave out spin–orbit coupling."], "structure": {"cell": {"a": 9.798, "c": 4.423}, "sites": [["Au", "2a", 0, 0, 0], ["Au", "8h", 0.331, 0.331, 0], ["Bi", "8i", 0.2921, 0, 0]], "relaxed_in": "r²SCAN", "starting_structure": "a calculated one from the Alexandria database"}, "values": {"mean_charges_e": {"Au": -0.39, "Bi": 0.49}, "mean_basin_volumes_Å3": {"Au": 22.2, "Bi": 25.4}}, "ground_state": {"method": "r²SCAN", "program": "our DFT code", "energy_above_hull_meV_per_atom": 108, "magnetic_order": "none"}, "notes_on_the_results": {"notes": ["The remaining notes are on the crystal's structure and ground state.", "Spin–orbit coupling takes the ground state's density of states at the Fermi level from 0.32 to 0.39 per eV per atom."]}, "run_times": {"this_property": ["Our DFT code, r²SCAN single point with Bader charges (9 atoms, 648 k-points): 51 s on 4 vCPUs (Intel Xeon)."]}}